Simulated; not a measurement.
{"formula": "Al2O3", "space_group": "Pm", "property": "spin–orbit splittings at the band edges", "method": {"name": "r²SCAN with spin–orbit coupling", "program": "dft", "known_error": "In our tests on 11 semiconductors with no atom heavier than tellurium, r²SCAN's split-off energies were typically 5% under the measured ones (in Carrier and Wei, arXiv:cond-mat/0403409), while its gaps are usually too narrow, and its spin splittings have had only one test against measurement (Sakano et al., arXiv:1205.3005)."}, "notes": ["The bands, and so the gap, were made self-consistent with spin–orbit coupling, with no atom moved.", "Coordinates of k are in the reciprocal axes of the conventional cell.", "The remaining notes are on the crystal's structure and ground state.", "The gap in r²SCAN is typically 20 to 30% too narrow, by our tests."], "structure": {"cell": {"a": 7.202, "b": 3.043, "c": 7.588, "beta": 90.67}, "sites": [["Al", "1a", 0, 0, 0], ["Al", "1a", 0.0466, 0, 0.442], ["Al", "1a", 0.6201, 0, 0.8973], ["Al", "1a", 0.621, 0, 0.2832], ["Al", "1b", 0.3072, 0.5, 0.1398], ["Al", "1b", 0.8223, 0.5, 0.6509], ["O", "1a", 0.1584, 0, 0.2422], ["O", "1a", 0.4294, 0, 0.0456], ["O", "1a", 0.7755, 0, 0.1], ["O", "1a", 0.7873, 0, 0.4688], ["O", "1a", 0.8751, 0, 0.7879], ["O", "1b", 0.0633, 0.5, 0.5509], ["O", "1b", 0.1165, 0.5, 0.9778], ["O", "1b", 0.4982, 0.5, 0.3134], ["O", "1b", 0.5997, 0.5, 0.7742]], "relaxed_in": "r²SCAN", "starting_structure": "a calculated one from the Materials Project"}, "values": {"r²SCAN_gap_without_the_coupling_eV": 5.21, "r²SCAN_gap_with_the_coupling_eV": 5.21, "valence_top_at": "near k = (0, 0.06, 0.5)", "conduction_bottom_at": "Γ", "valence_spin_splitting_meV": 1, "conduction_spin_splitting_meV": 0, "conduction_spin_splitting_coefficient_α_eV_Å": "under 0.05"}, "measured": ["Measured on Al2O3 (R-3c): band gap 9.6 eV (XPS valence edge plus core-level electron energy loss onset).", "Measured on Al2O3 (phase not stated): band gap 8.85 eV (perpendicular orientation).", "Measured on Al2O3 (sapphire, R-3c): band gap 9.25 eV."], "ground_state": {"method": "r²SCAN", "program": "dft", "energy_above_hull_meV_per_atom": 114, "magnetic_order": "none"}, "notes_on_the_results": {"notes": ["Without the coupling, neither edge is a threefold level that lies clear of the other bands, so no split-off energy is given.", "Spins at the valence edge: the band's two branches lie 1.2 meV apart. The edge lies 0.115 Å⁻¹ from the zone-boundary point k = (0, 0, 0.5), where time reversal makes them meet, and 1.8 meV higher than the band there. That is more than the splitting, so the edge has been moved by something else, and no linear coefficient describes it.", "Spins at the conduction edge: the band's two branches lie within 1 meV of each other. Near Γ they have no splitting that is linear in k, or one with a coefficient under 0.05 eV Å.", "The remaining notes are on the crystal's structure and ground state.", "The crystal's relaxation began in space group Pm with 30 atoms in the primitive cell, and ended within 0.03 Å of a smaller cell in that group.", "The crystal lies 114 meV per atom above another structure of this formula, a measured one (COD 2300448) in space group R-3c."]}, "run_times": {"this_property": ["r²SCAN+SOC single point with band energies (15 atoms, 60 k-points, with a search for the band edges over many further k-points): 31 s on 16 vCPUs (Intel Xeon)."]}}